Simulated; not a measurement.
{"series": "XPS shifts: single H atoms in oxygen vacancies in amorphous In–Zn oxide (In:Zn = 1:3)", "what_changes": "the site", "about": "These values are gathered from the members' own records, and the series may have further members that aren't given here. A pair of members is compared in the methods that have both. The methods disagree on it if two put it in opposite orders, each by more than any stated margin, and it's otherwise too close to tell if one is within that margin. Signs are counted likewise. A percentage is null where the mean size is within the margin. Agreement between methods doesn't show that they're right.", "quantities": [{"quantity": "the change from the perfect film in the mean initial-state shift of the O within 4 Å of the defect at charge −1 (with two electrons trapped on metals), in eV", "methods_and_checks": ["Plane-wave PAW DFT in VASP 6.6.1, with the potentials In_d, Ga_d_GW, Zn, O and H, at 450 eV, in a periodic amorphous cell of about 72 metal atoms, made self-consistent at the one k-point (¼, ¼, ¼). Each run begins with a rough one in PBEsol, which in a charged cell gives a BRMIX warning, as it starts from neutral atoms. Every run is a single point at a structure that r²SCAN relaxed in our DFT code, in a cell that a learned potential had quenched. A defect's structure is a minimum from a search about one site. It needn't be the lowest there, nor its charge the stable one. The cell has one defect for about 100 O, and a uniform background cancels any charge. Its O are matched to the perfect film's by the least movement, which also names any vacant site, and a distance from the defect is from the nearest of that site and its H. r²SCAN and LAK are meta-GGAs, and HSE06 is a screened hybrid. A shift is a core electron's binding energy, as XPS sees it, less its element's mean in the perfect cell. An initial-state shift has no hole, and is that of the depth of r²SCAN's 1s level, for the metals too. A shift with the hole comes from the cost in total energy of taking an electron from one atom's O 1s, In 3d, Ga 2p or Zn 2p shell and out of the cell, while the valence electrons relax, without spin, and the atoms and the other core electrons are held. That cost less the 1s level's depth is set against its mean over eight O, or two atoms of that metal, drawn at random from the perfect cell, and the difference is added to the initial-state shift. A defect's cell is aligned with the perfect one on the levels of the half of the atoms that lie furthest from the defect. The atoms described are any hydroxyl's O, the nearest metal to any H on metal and, where electrons are trapped, the nearby metal or pair of metals whose spheres gain most s electrons in r²SCAN. Beside an H, those must also match the metals that hold the electrons in our DFT code. If that leaves no O or no metal, the most changed one is added, which is that within 4 Å whose 1s level the defect moves most, up or down. In, Ga and Zn count as bonded to O within 2.65, 2.35 and 2.5 Å, and to H within 2.45, 2.2 and 2.25, and H to O within 1.3. An initial-state shift can have the wrong sign beside a defect: in our first 450 or so defects, r²SCAN's hole added 0.4 to 1.0 eV at a hydroxyl, and took 0.3 to 1.0 eV from a metal with trapped electrons, 0.2 ± 0.1 from a hydride's metal and 0.1 ± 0.2 from an O beside a vacancy. Beside a charged defect that was alone, with no free carriers, the shifts would be roughly 0.2 eV higher for each positive charge and lower for each negative one, which can be 100% of them, and that isn't added. The few drawn atoms leave the zero of the shifts with a hole unsure by about 0.04 eV, or 8% of a shift of 0.5 eV. In five defects' cells, a cutoff of 600 eV or four k-points moved r²SCAN's shifts by at most 0.01 eV, or 2% of their mean size. Between gases, such shifts were within about 5% of those of PySCF with all electrons, though each metal had only two or three gases. No larger cell was tried, and no second code has repeated a film. Against hydroxyls' measured O 1s shifts in eight crystalline hydroxides and oxyhydroxides, r²SCAN's were 14% (0.16 eV) off on average, mostly too small, which passes our bar of 25%. LAK's and HSE06's were 12% off. In amorphous InGaZnO₄, ZnGa₂O₄ and ZnAl₂O₄, seven separations of O 1s from a metal's line, less the same in that metal's own oxide, were 92% (0.23 eV) off in r²SCAN, which misses that bar, though the sources themselves scatter by 0.1 to 0.3 eV. The shifts of metal–metal bonds in GaSe and InSe had the right sign and were 33% too small, but are too few for a test. No shift at a vacancy or a hydride was checked."], "members": [{"member": "cell 1, site 129", "note": "Its form is shallow in r²SCAN, and may ionise in a larger cell. Its form lies over another that a wider search found at its site. Its form is of a sort that in HSE06 is almost never as stable as charge +1, except in Ga-rich films with no In.", "r²SCAN": 0.03}, {"member": "cell 1, site 89", "note": "Its form is shallow in r²SCAN, and may ionise in a larger cell. Its form is of a sort that in HSE06 is almost never as stable as charge +1, except in Ga-rich films with no In.", "r²SCAN": -0.03}, {"member": "cell 1, site 94", "note": "Its form is shallow in r²SCAN, and may ionise in a larger cell. Its form lies over another that a wider search found at its site. Its form is of a sort that in HSE06 is almost never as stable as charge +1, except in Ga-rich films with no In.", "r²SCAN": -0.01}, {"member": "cell 2, site 113", "note": "Its form is shallow in r²SCAN, and may ionise in a larger cell. Its form lies over another that a wider search found at its site. Its form is of a sort that in HSE06 is almost never as stable as charge +1, except in Ga-rich films with no In.", "r²SCAN": -0.16}, {"member": "cell 2, site 130", "note": "Its form is shallow in r²SCAN, and may ionise in a larger cell. Its form lies over another that a wider search found at its site. Its form is of a sort that in HSE06 is almost never as stable as charge +1, except in Ga-rich films with no In.", "r²SCAN": -0.09}, {"member": "cell 2, site 141", "note": "Its form lies over another that a wider search found at its site. Its form is of a sort that in HSE06 is almost never as stable as charge +1, except in Ga-rich films with no In.", "r²SCAN": -0.06}, {"member": "cell 2, site 141, from a later search", "note": "Its form is shallow in r²SCAN, and may ionise in a larger cell. Its form is of a sort that in HSE06 is almost never as stable as charge +1, except in Ga-rich films with no In.", "r²SCAN": -0.07}, {"member": "cell 3, site 128", "note": "Its form is shallow in r²SCAN, and may ionise in a larger cell. Its form lies over another that a wider search found at its site. Its form is of a sort that in HSE06 is almost never as stable as charge +1, except in Ga-rich films with no In.", "r²SCAN": -0.15}, {"member": "cell 3, site 128, from a later search", "note": "Its form is shallow in r²SCAN, and may ionise in a larger cell. Its form is of a sort that in HSE06 is almost never as stable as charge +1, except in Ga-rich films with no In.", "r²SCAN": -0.08}, {"member": "cell 3, site 134", "note": "Its form is shallow in r²SCAN, and may ionise in a larger cell. Its form lies over another that a wider search found at its site. Its form is of a sort that in HSE06 is almost never as stable as charge +1, except in Ga-rich films with no In.", "r²SCAN": -0.07}, {"note": "Its form is shallow in r²SCAN, and may ionise in a larger cell. Its form is of a sort that in HSE06 is almost never as stable as charge +1, except in Ga-rich films with no In. Its form relaxes to another structure in HSE06.", "r²SCAN": -0.09}, {"member": "cell 3, site 77", "note": "Its form is shallow in r²SCAN, and may ionise in a larger cell. Its form lies over another that a wider search found at its site. Its form is of a sort that in HSE06 is almost never as stable as charge +1, except in Ga-rich films with no In.", "r²SCAN": -0.07}, {"member": "cell 3, site 77, from a later search", "note": "Its form is shallow in r²SCAN, and may ionise in a larger cell. Its form lies over another that a wider search found at its site. Its form is of a sort that in HSE06 is almost never as stable as charge +1, except in Ga-rich films with no In.", "r²SCAN": -0.09}, {"member": "cell 4, site 100", "note": "Its form is shallow in r²SCAN, and may ionise in a larger cell. Its form leaves a lasting rearrangement of the film. Its form lies over another that a wider search found at its site. Its form is of a sort that in HSE06 is almost never as stable as charge +1, except in Ga-rich films with no In.", "r²SCAN": 0.09}, {"member": "cell 4, site 100, from a later search", "note": "Its form is shallow in r²SCAN, and may ionise in a larger cell. Its form lies over another that a wider search found at its site. Its form is of a sort that in HSE06 is almost never as stable as charge +1, except in Ga-rich films with no In.", "r²SCAN": -0.02}, {"member": "cell 4, site 120", "note": "Its form is shallow in r²SCAN, and may ionise in a larger cell. Its form lies over another that a wider search found at its site. Its form is of a sort that in HSE06 is almost never as stable as charge +1, except in Ga-rich films with no In.", "r²SCAN": -0.13}, {"member": "cell 4, site 144", "note": "Its form is shallow in r²SCAN, and may ionise in a larger cell. Its form leaves a lasting rearrangement of the film. Its form is of a sort that in HSE06 is almost never as stable as charge +1, except in Ga-rich films with no In.", "r²SCAN": -0.07}, {"member": "cell 5, site 112", "note": "Its form is shallow in r²SCAN, and may ionise in a larger cell. Its form lies over another that a wider search found at its site. Its form is of a sort that in HSE06 is almost never as stable as charge +1, except in Ga-rich films with no In.", "r²SCAN": -0.05}, {"member": "cell 5, site 138", "note": "Its form is shallow in r²SCAN, and may ionise in a larger cell. Its form leaves a lasting rearrangement of the film. Its form lies over another that a wider search found at its site. Its form is of a sort that in HSE06 is almost never as stable as charge +1, except in Ga-rich films with no In.", "r²SCAN": -0.1}, {"member": "cell 5, site 138, from a later search", "note": "Its form is shallow in r²SCAN, and may ionise in a larger cell. Its form lies over another that a wider search found at its site. Its form is of a sort that in HSE06 is almost never as stable as charge +1, except in Ga-rich films with no In."}, {"member": "cell 5, site 72", "note": "Its form is shallow in r²SCAN, and may ionise in a larger cell. Its form is of a sort that in HSE06 is almost never as stable as charge +1, except in Ga-rich films with no In.", "r²SCAN": -0.13}, {"member": "cell 6, site 104", "note": "Its form is shallow in r²SCAN, and may ionise in a larger cell. Its form lies over another that a wider search found at its site. Its form is of a sort that in HSE06 is almost never as stable as charge +1, except in Ga-rich films with no In.", "r²SCAN": -0.14}, {"member": "cell 6, site 146", "note": "Its form is shallow in r²SCAN, and may ionise in a larger cell. Its form is of a sort that in HSE06 is almost never as stable as charge +1, except in Ga-rich films with no In.", "r²SCAN": -0.1}, {"member": "cell 6, site 74", "note": "Its form is shallow in r²SCAN, and may ionise in a larger cell. Its form is of a sort that in HSE06 is almost never as stable as charge +1, except in Ga-rich films with no In.", "r²SCAN": -0.03}, {"member": "cell 7, site 129", "note": "Its form is shallow in r²SCAN, and may ionise in a larger cell. Its form is of a sort that in HSE06 is almost never as stable as charge +1, except in Ga-rich films with no In.", "r²SCAN": 0.01}, {"member": "cell 7, site 131", "note": "Its form is shallow in r²SCAN, and may ionise in a larger cell. Its form is of a sort that in HSE06 is almost never as stable as charge +1, except in Ga-rich films with no In.", "r²SCAN": -0.09}, {"member": "cell 7, site 83", "note": "Its form is shallow in r²SCAN, and may ionise in a larger cell. Its form is of a sort that in HSE06 is almost never as stable as charge +1, except in Ga-rich films with no In.", "r²SCAN": -0.17}]}, {"quantity": "the change from the perfect film in the number of the cell's O with an initial-state shift of over +0.8 eV at charge −1 (with two electrons trapped on metals)", "methods_and_checks": ["Plane-wave PAW DFT in VASP 6.6.1, with the potentials In_d, Ga_d_GW, Zn, O and H, at 450 eV, in a periodic amorphous cell of about 72 metal atoms, made self-consistent at the one k-point (¼, ¼, ¼). Each run begins with a rough one in PBEsol, which in a charged cell gives a BRMIX warning, as it starts from neutral atoms. Every run is a single point at a structure that r²SCAN relaxed in our DFT code, in a cell that a learned potential had quenched. A defect's structure is a minimum from a search about one site. It needn't be the lowest there, nor its charge the stable one. The cell has one defect for about 100 O, and a uniform background cancels any charge. Its O are matched to the perfect film's by the least movement, which also names any vacant site, and a distance from the defect is from the nearest of that site and its H. r²SCAN and LAK are meta-GGAs, and HSE06 is a screened hybrid. A shift is a core electron's binding energy, as XPS sees it, less its element's mean in the perfect cell. An initial-state shift has no hole, and is that of the depth of r²SCAN's 1s level, for the metals too. A shift with the hole comes from the cost in total energy of taking an electron from one atom's O 1s, In 3d, Ga 2p or Zn 2p shell and out of the cell, while the valence electrons relax, without spin, and the atoms and the other core electrons are held. That cost less the 1s level's depth is set against its mean over eight O, or two atoms of that metal, drawn at random from the perfect cell, and the difference is added to the initial-state shift. A defect's cell is aligned with the perfect one on the levels of the half of the atoms that lie furthest from the defect. The atoms described are any hydroxyl's O, the nearest metal to any H on metal and, where electrons are trapped, the nearby metal or pair of metals whose spheres gain most s electrons in r²SCAN. Beside an H, those must also match the metals that hold the electrons in our DFT code. If that leaves no O or no metal, the most changed one is added, which is that within 4 Å whose 1s level the defect moves most, up or down. In, Ga and Zn count as bonded to O within 2.65, 2.35 and 2.5 Å, and to H within 2.45, 2.2 and 2.25, and H to O within 1.3. An initial-state shift can have the wrong sign beside a defect: in our first 450 or so defects, r²SCAN's hole added 0.4 to 1.0 eV at a hydroxyl, and took 0.3 to 1.0 eV from a metal with trapped electrons, 0.2 ± 0.1 from a hydride's metal and 0.1 ± 0.2 from an O beside a vacancy. Beside a charged defect that was alone, with no free carriers, the shifts would be roughly 0.2 eV higher for each positive charge and lower for each negative one, which can be 100% of them, and that isn't added. The few drawn atoms leave the zero of the shifts with a hole unsure by about 0.04 eV, or 8% of a shift of 0.5 eV. In five defects' cells, a cutoff of 600 eV or four k-points moved r²SCAN's shifts by at most 0.01 eV, or 2% of their mean size. Between gases, such shifts were within about 5% of those of PySCF with all electrons, though each metal had only two or three gases. No larger cell was tried, and no second code has repeated a film. Against hydroxyls' measured O 1s shifts in eight crystalline hydroxides and oxyhydroxides, r²SCAN's were 14% (0.16 eV) off on average, mostly too small, which passes our bar of 25%. LAK's and HSE06's were 12% off. In amorphous InGaZnO₄, ZnGa₂O₄ and ZnAl₂O₄, seven separations of O 1s from a metal's line, less the same in that metal's own oxide, were 92% (0.23 eV) off in r²SCAN, which misses that bar, though the sources themselves scatter by 0.1 to 0.3 eV. The shifts of metal–metal bonds in GaSe and InSe had the right sign and were 33% too small, but are too few for a test. No shift at a vacancy or a hydride was checked."], "members": [{"member": "cell 1, site 129", "note": "Its form is shallow in r²SCAN, and may ionise in a larger cell. Its form lies over another that a wider search found at its site. Its form is of a sort that in HSE06 is almost never as stable as charge +1, except in Ga-rich films with no In.", "r²SCAN": 0.0}, {"member": "cell 1, site 89", "note": "Its form is shallow in r²SCAN, and may ionise in a larger cell. Its form is of a sort that in HSE06 is almost never as stable as charge +1, except in Ga-rich films with no In.", "r²SCAN": 0.0}, {"member": "cell 1, site 94", "note": "Its form is shallow in r²SCAN, and may ionise in a larger cell. Its form lies over another that a wider search found at its site. Its form is of a sort that in HSE06 is almost never as stable as charge +1, except in Ga-rich films with no In.", "r²SCAN": 0.0}, {"member": "cell 2, site 113", "note": "Its form is shallow in r²SCAN, and may ionise in a larger cell. Its form lies over another that a wider search found at its site. Its form is of a sort that in HSE06 is almost never as stable as charge +1, except in Ga-rich films with no In.", "r²SCAN": 0.0}, {"member": "cell 2, site 130", "note": "Its form is shallow in r²SCAN, and may ionise in a larger cell. Its form lies over another that a wider search found at its site. Its form is of a sort that in HSE06 is almost never as stable as charge +1, except in Ga-rich films with no In.", "r²SCAN": 0.0}, {"member": "cell 2, site 141", "note": "Its form lies over another that a wider search found at its site. Its form is of a sort that in HSE06 is almost never as stable as charge +1, except in Ga-rich films with no In.", "r²SCAN": 0.0}, {"member": "cell 2, site 141, from a later search", "note": "Its form is shallow in r²SCAN, and may ionise in a larger cell. Its form is of a sort that in HSE06 is almost never as stable as charge +1, except in Ga-rich films with no In.", "r²SCAN": 0.0}, {"member": "cell 3, site 128", "note": "Its form is shallow in r²SCAN, and may ionise in a larger cell. Its form lies over another that a wider search found at its site. Its form is of a sort that in HSE06 is almost never as stable as charge +1, except in Ga-rich films with no In.", "r²SCAN": 0.0}, {"member": "cell 3, site 128, from a later search", "note": "Its form is shallow in r²SCAN, and may ionise in a larger cell. Its form is of a sort that in HSE06 is almost never as stable as charge +1, except in Ga-rich films with no In.", "r²SCAN": 0.0}, {"member": "cell 3, site 134", "note": "Its form is shallow in r²SCAN, and may ionise in a larger cell. Its form lies over another that a wider search found at its site. Its form is of a sort that in HSE06 is almost never as stable as charge +1, except in Ga-rich films with no In.", "r²SCAN": 0.0}, {"note": "Its form is shallow in r²SCAN, and may ionise in a larger cell. Its form is of a sort that in HSE06 is almost never as stable as charge +1, except in Ga-rich films with no In. Its form relaxes to another structure in HSE06.", "r²SCAN": 0.0}, {"member": "cell 3, site 77", "note": "Its form is shallow in r²SCAN, and may ionise in a larger cell. Its form lies over another that a wider search found at its site. Its form is of a sort that in HSE06 is almost never as stable as charge +1, except in Ga-rich films with no In.", "r²SCAN": 0.0}, {"member": "cell 3, site 77, from a later search", "note": "Its form is shallow in r²SCAN, and may ionise in a larger cell. Its form lies over another that a wider search found at its site. Its form is of a sort that in HSE06 is almost never as stable as charge +1, except in Ga-rich films with no In.", "r²SCAN": 0.0}, {"member": "cell 4, site 100", "note": "Its form is shallow in r²SCAN, and may ionise in a larger cell. Its form leaves a lasting rearrangement of the film. Its form lies over another that a wider search found at its site. Its form is of a sort that in HSE06 is almost never as stable as charge +1, except in Ga-rich films with no In.", "r²SCAN": 0.0}, {"member": "cell 4, site 100, from a later search", "note": "Its form is shallow in r²SCAN, and may ionise in a larger cell. Its form lies over another that a wider search found at its site. Its form is of a sort that in HSE06 is almost never as stable as charge +1, except in Ga-rich films with no In.", "r²SCAN": 0.0}, {"member": "cell 4, site 120", "note": "Its form is shallow in r²SCAN, and may ionise in a larger cell. Its form lies over another that a wider search found at its site. Its form is of a sort that in HSE06 is almost never as stable as charge +1, except in Ga-rich films with no In.", "r²SCAN": 0.0}, {"member": "cell 4, site 144", "note": "Its form is shallow in r²SCAN, and may ionise in a larger cell. Its form leaves a lasting rearrangement of the film. Its form is of a sort that in HSE06 is almost never as stable as charge +1, except in Ga-rich films with no In.", "r²SCAN": 0.0}, {"member": "cell 5, site 112", "note": "Its form is shallow in r²SCAN, and may ionise in a larger cell. Its form lies over another that a wider search found at its site. Its form is of a sort that in HSE06 is almost never as stable as charge +1, except in Ga-rich films with no In.", "r²SCAN": 0.0}, {"member": "cell 5, site 138", "note": "Its form is shallow in r²SCAN, and may ionise in a larger cell. Its form leaves a lasting rearrangement of the film. Its form lies over another that a wider search found at its site. Its form is of a sort that in HSE06 is almost never as stable as charge +1, except in Ga-rich films with no In.", "r²SCAN": -1.0}, {"member": "cell 5, site 138, from a later search", "note": "Its form is shallow in r²SCAN, and may ionise in a larger cell. Its form lies over another that a wider search found at its site. Its form is of a sort that in HSE06 is almost never as stable as charge +1, except in Ga-rich films with no In.", "r²SCAN": 0.0}, {"member": "cell 5, site 72", "note": "Its form is shallow in r²SCAN, and may ionise in a larger cell. Its form is of a sort that in HSE06 is almost never as stable as charge +1, except in Ga-rich films with no In.", "r²SCAN": 0.0}, {"member": "cell 6, site 104", "note": "Its form is shallow in r²SCAN, and may ionise in a larger cell. Its form lies over another that a wider search found at its site. Its form is of a sort that in HSE06 is almost never as stable as charge +1, except in Ga-rich films with no In.", "r²SCAN": 0.0}, {"member": "cell 6, site 146", "note": "Its form is shallow in r²SCAN, and may ionise in a larger cell. Its form is of a sort that in HSE06 is almost never as stable as charge +1, except in Ga-rich films with no In.", "r²SCAN": -1.0}, {"member": "cell 6, site 74", "note": "Its form is shallow in r²SCAN, and may ionise in a larger cell. Its form is of a sort that in HSE06 is almost never as stable as charge +1, except in Ga-rich films with no In.", "r²SCAN": 0.0}, {"member": "cell 7, site 129", "note": "Its form is shallow in r²SCAN, and may ionise in a larger cell. Its form is of a sort that in HSE06 is almost never as stable as charge +1, except in Ga-rich films with no In.", "r²SCAN": 0.0}, {"member": "cell 7, site 131", "note": "Its form is shallow in r²SCAN, and may ionise in a larger cell. Its form is of a sort that in HSE06 is almost never as stable as charge +1, except in Ga-rich films with no In.", "r²SCAN": 0.0}, {"member": "cell 7, site 83", "note": "Its form is shallow in r²SCAN, and may ionise in a larger cell. Its form is of a sort that in HSE06 is almost never as stable as charge +1, except in Ga-rich films with no In.", "r²SCAN": 0.0}]}, {"quantity": "the change from the perfect film in the mean initial-state shift of the O within 4 Å of the defect at charge +1, in eV", "methods_and_checks": ["Plane-wave PAW DFT in VASP 6.6.1, with the potentials In_d, Ga_d_GW, Zn, O and H, at 450 eV, in a periodic amorphous cell of about 72 metal atoms, made self-consistent at the one k-point (¼, ¼, ¼). Each run begins with a rough one in PBEsol, which in a charged cell gives a BRMIX warning, as it starts from neutral atoms. Every run is a single point at a structure that r²SCAN relaxed in our DFT code, in a cell that a learned potential had quenched. A defect's structure is a minimum from a search about one site. It needn't be the lowest there, nor its charge the stable one. The cell has one defect for about 100 O, and a uniform background cancels any charge. Its O are matched to the perfect film's by the least movement, which also names any vacant site, and a distance from the defect is from the nearest of that site and its H. r²SCAN and LAK are meta-GGAs, and HSE06 is a screened hybrid. A shift is a core electron's binding energy, as XPS sees it, less its element's mean in the perfect cell. An initial-state shift has no hole, and is that of the depth of r²SCAN's 1s level, for the metals too. A shift with the hole comes from the cost in total energy of taking an electron from one atom's O 1s, In 3d, Ga 2p or Zn 2p shell and out of the cell, while the valence electrons relax, without spin, and the atoms and the other core electrons are held. That cost less the 1s level's depth is set against its mean over eight O, or two atoms of that metal, drawn at random from the perfect cell, and the difference is added to the initial-state shift. A defect's cell is aligned with the perfect one on the levels of the half of the atoms that lie furthest from the defect. The atoms described are any hydroxyl's O, the nearest metal to any H on metal and, where electrons are trapped, the nearby metal or pair of metals whose spheres gain most s electrons in r²SCAN. Beside an H, those must also match the metals that hold the electrons in our DFT code. If that leaves no O or no metal, the most changed one is added, which is that within 4 Å whose 1s level the defect moves most, up or down. In, Ga and Zn count as bonded to O within 2.65, 2.35 and 2.5 Å, and to H within 2.45, 2.2 and 2.25, and H to O within 1.3. An initial-state shift can have the wrong sign beside a defect: in our first 450 or so defects, r²SCAN's hole added 0.4 to 1.0 eV at a hydroxyl, and took 0.3 to 1.0 eV from a metal with trapped electrons, 0.2 ± 0.1 from a hydride's metal and 0.1 ± 0.2 from an O beside a vacancy. Beside a charged defect that was alone, with no free carriers, the shifts would be roughly 0.2 eV higher for each positive charge and lower for each negative one, which can be 100% of them, and that isn't added. The few drawn atoms leave the zero of the shifts with a hole unsure by about 0.04 eV, or 8% of a shift of 0.5 eV. In five defects' cells, a cutoff of 600 eV or four k-points moved r²SCAN's shifts by at most 0.01 eV, or 2% of their mean size. Between gases, such shifts were within about 5% of those of PySCF with all electrons, though each metal had only two or three gases. No larger cell was tried, and no second code has repeated a film. Against hydroxyls' measured O 1s shifts in eight crystalline hydroxides and oxyhydroxides, r²SCAN's were 14% (0.16 eV) off on average, mostly too small, which passes our bar of 25%. LAK's and HSE06's were 12% off. In amorphous InGaZnO₄, ZnGa₂O₄ and ZnAl₂O₄, seven separations of O 1s from a metal's line, less the same in that metal's own oxide, were 92% (0.23 eV) off in r²SCAN, which misses that bar, though the sources themselves scatter by 0.1 to 0.3 eV. The shifts of metal–metal bonds in GaSe and InSe had the right sign and were 33% too small, but are too few for a test. No shift at a vacancy or a hydride was checked."], "members": [{"member": "cell 1, site 129", "r²SCAN": 0.03}, {"member": "cell 1, site 89", "r²SCAN": 0.11}, {"member": "cell 1, site 94", "note": "Its form leaves a lasting rearrangement of the film.", "r²SCAN": 0.06}, {"member": "cell 2, site 113", "r²SCAN": 0.12}, {"member": "cell 2, site 130", "note": "Its form leaves a lasting rearrangement of the film.", "r²SCAN": 0.09}, {"member": "cell 2, site 141", "r²SCAN": 0.15}, {"member": "cell 3, site 128", "note": "Its form relaxes to another structure in HSE06.", "r²SCAN": 0.07}, {"member": "cell 3, site 134", "r²SCAN": 0.08}, {"member": "cell 3, site 77", "r²SCAN": 0.04}, {"member": "cell 4, site 100", "r²SCAN": 0.1}, {"member": "cell 4, site 120", "note": "Its form lies over another that a wider search found at its site.", "r²SCAN": 0.1}, {"member": "cell 4, site 144", "note": "Its form leaves a lasting rearrangement of the film.", "r²SCAN": 0.09}, {"member": "cell 5, site 112", "r²SCAN": 0.17}, {"member": "cell 5, site 138", "r²SCAN": 0.11}, {"member": "cell 5, site 72", "r²SCAN": 0.12}, {"member": "cell 6, site 104"}, {"member": "cell 6, site 146", "r²SCAN": 0.11}, {"member": "cell 6, site 74"}, {"member": "cell 7, site 129", "r²SCAN": 0.17}, {"member": "cell 7, site 131", "r²SCAN": 0.06}, {"member": "cell 7, site 83", "r²SCAN": 0.11}]}, {"quantity": "the change from the perfect film in the number of the cell's O with an initial-state shift of over +0.8 eV at charge +1", "methods_and_checks": ["Plane-wave PAW DFT in VASP 6.6.1, with the potentials In_d, Ga_d_GW, Zn, O and H, at 450 eV, in a periodic amorphous cell of about 72 metal atoms, made self-consistent at the one k-point (¼, ¼, ¼). Each run begins with a rough one in PBEsol, which in a charged cell gives a BRMIX warning, as it starts from neutral atoms. Every run is a single point at a structure that r²SCAN relaxed in our DFT code, in a cell that a learned potential had quenched. A defect's structure is a minimum from a search about one site. It needn't be the lowest there, nor its charge the stable one. The cell has one defect for about 100 O, and a uniform background cancels any charge. Its O are matched to the perfect film's by the least movement, which also names any vacant site, and a distance from the defect is from the nearest of that site and its H. r²SCAN and LAK are meta-GGAs, and HSE06 is a screened hybrid. A shift is a core electron's binding energy, as XPS sees it, less its element's mean in the perfect cell. An initial-state shift has no hole, and is that of the depth of r²SCAN's 1s level, for the metals too. A shift with the hole comes from the cost in total energy of taking an electron from one atom's O 1s, In 3d, Ga 2p or Zn 2p shell and out of the cell, while the valence electrons relax, without spin, and the atoms and the other core electrons are held. That cost less the 1s level's depth is set against its mean over eight O, or two atoms of that metal, drawn at random from the perfect cell, and the difference is added to the initial-state shift. A defect's cell is aligned with the perfect one on the levels of the half of the atoms that lie furthest from the defect. The atoms described are any hydroxyl's O, the nearest metal to any H on metal and, where electrons are trapped, the nearby metal or pair of metals whose spheres gain most s electrons in r²SCAN. Beside an H, those must also match the metals that hold the electrons in our DFT code. If that leaves no O or no metal, the most changed one is added, which is that within 4 Å whose 1s level the defect moves most, up or down. In, Ga and Zn count as bonded to O within 2.65, 2.35 and 2.5 Å, and to H within 2.45, 2.2 and 2.25, and H to O within 1.3. An initial-state shift can have the wrong sign beside a defect: in our first 450 or so defects, r²SCAN's hole added 0.4 to 1.0 eV at a hydroxyl, and took 0.3 to 1.0 eV from a metal with trapped electrons, 0.2 ± 0.1 from a hydride's metal and 0.1 ± 0.2 from an O beside a vacancy. Beside a charged defect that was alone, with no free carriers, the shifts would be roughly 0.2 eV higher for each positive charge and lower for each negative one, which can be 100% of them, and that isn't added. The few drawn atoms leave the zero of the shifts with a hole unsure by about 0.04 eV, or 8% of a shift of 0.5 eV. In five defects' cells, a cutoff of 600 eV or four k-points moved r²SCAN's shifts by at most 0.01 eV, or 2% of their mean size. Between gases, such shifts were within about 5% of those of PySCF with all electrons, though each metal had only two or three gases. No larger cell was tried, and no second code has repeated a film. Against hydroxyls' measured O 1s shifts in eight crystalline hydroxides and oxyhydroxides, r²SCAN's were 14% (0.16 eV) off on average, mostly too small, which passes our bar of 25%. LAK's and HSE06's were 12% off. In amorphous InGaZnO₄, ZnGa₂O₄ and ZnAl₂O₄, seven separations of O 1s from a metal's line, less the same in that metal's own oxide, were 92% (0.23 eV) off in r²SCAN, which misses that bar, though the sources themselves scatter by 0.1 to 0.3 eV. The shifts of metal–metal bonds in GaSe and InSe had the right sign and were 33% too small, but are too few for a test. No shift at a vacancy or a hydride was checked."], "members": [{"member": "cell 1, site 129", "r²SCAN": 0.0}, {"member": "cell 1, site 89", "r²SCAN": 0.0}, {"member": "cell 1, site 94", "note": "Its form leaves a lasting rearrangement of the film.", "r²SCAN": 0.0}, {"member": "cell 2, site 113", "r²SCAN": 0.0}, {"member": "cell 2, site 130", "note": "Its form leaves a lasting rearrangement of the film.", "r²SCAN": 0.0}, {"member": "cell 2, site 141", "r²SCAN": 0.0}, {"member": "cell 3, site 128", "note": "Its form relaxes to another structure in HSE06.", "r²SCAN": 0.0}, {"member": "cell 3, site 134", "r²SCAN": 0.0}, {"member": "cell 3, site 77", "r²SCAN": 0.0}, {"member": "cell 4, site 100", "r²SCAN": 0.0}, {"member": "cell 4, site 120", "note": "Its form lies over another that a wider search found at its site.", "r²SCAN": 0.0}, {"member": "cell 4, site 144", "note": "Its form leaves a lasting rearrangement of the film.", "r²SCAN": 0.0}, {"member": "cell 5, site 112", "r²SCAN": 0.0}, {"member": "cell 5, site 138", "r²SCAN": 0.0}, {"member": "cell 5, site 72", "r²SCAN": 0.0}, {"member": "cell 6, site 104", "r²SCAN": 0.0}, {"member": "cell 6, site 146", "r²SCAN": -1.0}, {"member": "cell 6, site 74", "r²SCAN": 0.0}, {"member": "cell 7, site 129", "r²SCAN": 0.0}, {"member": "cell 7, site 131", "r²SCAN": 0.0}, {"member": "cell 7, site 83", "r²SCAN": 0.0}]}, {"quantity": "the In 3d shift of a metal with a share of the trapped electrons at charge −1 (with two electrons trapped on metals), with the hole, in eV", "methods_and_checks": ["Plane-wave PAW DFT in VASP 6.6.1, with the potentials In_d, Ga_d_GW, Zn, O and H, at 450 eV, in a periodic amorphous cell of about 72 metal atoms, made self-consistent at the one k-point (¼, ¼, ¼). Each run begins with a rough one in PBEsol, which in a charged cell gives a BRMIX warning, as it starts from neutral atoms. Every run is a single point at a structure that r²SCAN relaxed in our DFT code, in a cell that a learned potential had quenched. A defect's structure is a minimum from a search about one site. It needn't be the lowest there, nor its charge the stable one. The cell has one defect for about 100 O, and a uniform background cancels any charge. Its O are matched to the perfect film's by the least movement, which also names any vacant site, and a distance from the defect is from the nearest of that site and its H. r²SCAN and LAK are meta-GGAs, and HSE06 is a screened hybrid. A shift is a core electron's binding energy, as XPS sees it, less its element's mean in the perfect cell. An initial-state shift has no hole, and is that of the depth of r²SCAN's 1s level, for the metals too. A shift with the hole comes from the cost in total energy of taking an electron from one atom's O 1s, In 3d, Ga 2p or Zn 2p shell and out of the cell, while the valence electrons relax, without spin, and the atoms and the other core electrons are held. That cost less the 1s level's depth is set against its mean over eight O, or two atoms of that metal, drawn at random from the perfect cell, and the difference is added to the initial-state shift. A defect's cell is aligned with the perfect one on the levels of the half of the atoms that lie furthest from the defect. The atoms described are any hydroxyl's O, the nearest metal to any H on metal and, where electrons are trapped, the nearby metal or pair of metals whose spheres gain most s electrons in r²SCAN. Beside an H, those must also match the metals that hold the electrons in our DFT code. If that leaves no O or no metal, the most changed one is added, which is that within 4 Å whose 1s level the defect moves most, up or down. In, Ga and Zn count as bonded to O within 2.65, 2.35 and 2.5 Å, and to H within 2.45, 2.2 and 2.25, and H to O within 1.3. An initial-state shift can have the wrong sign beside a defect: in our first 450 or so defects, r²SCAN's hole added 0.4 to 1.0 eV at a hydroxyl, and took 0.3 to 1.0 eV from a metal with trapped electrons, 0.2 ± 0.1 from a hydride's metal and 0.1 ± 0.2 from an O beside a vacancy. Beside a charged defect that was alone, with no free carriers, the shifts would be roughly 0.2 eV higher for each positive charge and lower for each negative one, which can be 100% of them, and that isn't added. The few drawn atoms leave the zero of the shifts with a hole unsure by about 0.04 eV, or 8% of a shift of 0.5 eV. In five defects' cells, a cutoff of 600 eV or four k-points moved r²SCAN's shifts by at most 0.01 eV, or 2% of their mean size. Between gases, such shifts were within about 5% of those of PySCF with all electrons, though each metal had only two or three gases. No larger cell was tried, and no second code has repeated a film. Against hydroxyls' measured O 1s shifts in eight crystalline hydroxides and oxyhydroxides, r²SCAN's were 14% (0.16 eV) off on average, mostly too small, which passes our bar of 25%. LAK's and HSE06's were 12% off. In amorphous InGaZnO₄, ZnGa₂O₄ and ZnAl₂O₄, seven separations of O 1s from a metal's line, less the same in that metal's own oxide, were 92% (0.23 eV) off in r²SCAN, which misses that bar, though the sources themselves scatter by 0.1 to 0.3 eV. The shifts of metal–metal bonds in GaSe and InSe had the right sign and were 33% too small, but are too few for a test. No shift at a vacancy or a hydride was checked."], "members": [{"member": "cell 1, site 129, In 13 (4 O)", "note": "Its form is shallow in r²SCAN, and may ionise in a larger cell. Its form lies over another that a wider search found at its site. Its form is of a sort that in HSE06 is almost never as stable as charge +1, except in Ga-rich films with no In.", "r²SCAN": -0.3, "LAK": -0.34, "HSE06": -0.38}, {"member": "cell 1, site 89, In 9 (4 O)", "note": "Its form is shallow in r²SCAN, and may ionise in a larger cell. Its form is of a sort that in HSE06 is almost never as stable as charge +1, except in Ga-rich films with no In.", "r²SCAN": -0.1, "LAK": -0.13, "HSE06": -0.12}, {"member": "cell 1, site 94, In 11 (4 O and 1 H)", "note": "Its form is shallow in r²SCAN, and may ionise in a larger cell. Its form lies over another that a wider search found at its site. Its form is of a sort that in HSE06 is almost never as stable as charge +1, except in Ga-rich films with no In.", "r²SCAN": -0.27, "LAK": -0.32, "HSE06": -0.32}, {"member": "cell 1, site 94, In 7 (4 O)", "note": "Its form is shallow in r²SCAN, and may ionise in a larger cell. Its form lies over another that a wider search found at its site. Its form is of a sort that in HSE06 is almost never as stable as charge +1, except in Ga-rich films with no In.", "r²SCAN": -0.6, "LAK": -0.67, "HSE06": -0.67}, {"member": "cell 2, site 130, In 13 (4 O and 1 H)", "note": "Its form is shallow in r²SCAN, and may ionise in a larger cell. Its form lies over another that a wider search found at its site. Its form is of a sort that in HSE06 is almost never as stable as charge +1, except in Ga-rich films with no In.", "r²SCAN": -0.52, "LAK": -0.52, "HSE06": -0.59}, {"member": "cell 2, site 141, from a later search, In 6 (5 O)", "note": "Its form is shallow in r²SCAN, and may ionise in a larger cell. Its form is of a sort that in HSE06 is almost never as stable as charge +1, except in Ga-rich films with no In.", "r²SCAN": -0.65, "LAK": -0.66, "HSE06": -0.74}, {"member": "cell 3, site 128, In 5 (4 O)", "note": "Its form is shallow in r²SCAN, and may ionise in a larger cell. Its form lies over another that a wider search found at its site. Its form is of a sort that in HSE06 is almost never as stable as charge +1, except in Ga-rich films with no In.", "r²SCAN": -0.54, "LAK": -0.57, "HSE06": -0.63}, {"member": "cell 3, site 128, from a later search, In 5 (3 O and 1 H)", "note": "Its form is shallow in r²SCAN, and may ionise in a larger cell. Its form is of a sort that in HSE06 is almost never as stable as charge +1, except in Ga-rich films with no In.", "r²SCAN": -0.13, "LAK": -0.17, "HSE06": -0.15}, {"note": "Its form is shallow in r²SCAN, and may ionise in a larger cell. Its form is of a sort that in HSE06 is almost never as stable as charge +1, except in Ga-rich films with no In. Its form relaxes to another structure in HSE06.", "r²SCAN": -0.5, "LAK": -0.52, "HSE06": -0.58}, {"member": "cell 3, site 77, In 9 (5 O)", "note": "Its form is shallow in r²SCAN, and may ionise in a larger cell. Its form lies over another that a wider search found at its site. Its form is of a sort that in HSE06 is almost never as stable as charge +1, except in Ga-rich films with no In.", "r²SCAN": -0.35, "LAK": -0.36, "HSE06": -0.43}, {"member": "cell 3, site 77, from a later search, In 4 (4 O)", "note": "Its form is shallow in r²SCAN, and may ionise in a larger cell. Its form lies over another that a wider search found at its site. Its form is of a sort that in HSE06 is almost never as stable as charge +1, except in Ga-rich films with no In.", "HSE06": -0.52}, {"member": "cell 4, site 100, In 17 (4 O)", "note": "Its form is shallow in r²SCAN, and may ionise in a larger cell. Its form leaves a lasting rearrangement of the film. Its form lies over another that a wider search found at its site. Its form is of a sort that in HSE06 is almost never as stable as charge +1, except in Ga-rich films with no In.", "r²SCAN": -0.68, "LAK": -0.71, "HSE06": -0.83}, {"member": "cell 4, site 100, from a later search, In 10 (4 O)", "note": "Its form is shallow in r²SCAN, and may ionise in a larger cell. Its form lies over another that a wider search found at its site. Its form is of a sort that in HSE06 is almost never as stable as charge +1, except in Ga-rich films with no In.", "r²SCAN": -0.29, "LAK": -0.28, "HSE06": -0.35}, {"note": "Its form is shallow in r²SCAN, and may ionise in a larger cell. Its form lies over another that a wider search found at its site. Its form is of a sort that in HSE06 is almost never as stable as charge +1, except in Ga-rich films with no In.", "r²SCAN": -0.43, "LAK": -0.41, "HSE06": -0.5}, {"member": "cell 5, site 112, In 4 (4 O)", "note": "Its form is shallow in r²SCAN, and may ionise in a larger cell. Its form lies over another that a wider search found at its site. Its form is of a sort that in HSE06 is almost never as stable as charge +1, except in Ga-rich films with no In.", "r²SCAN": -0.25, "LAK": -0.2, "HSE06": -0.31}, {"member": "cell 5, site 138, In 10 (3 O)", "note": "Its form is shallow in r²SCAN, and may ionise in a larger cell. Its form leaves a lasting rearrangement of the film. Its form lies over another that a wider search found at its site. Its form is of a sort that in HSE06 is almost never as stable as charge +1, except in Ga-rich films with no In.", "r²SCAN": -0.03, "LAK": -0.02, "HSE06": -0.05}, {"member": "cell 5, site 138, from a later search, In 1 (3 O and 1 H)", "note": "Its form is shallow in r²SCAN, and may ionise in a larger cell. Its form lies over another that a wider search found at its site. Its form is of a sort that in HSE06 is almost never as stable as charge +1, except in Ga-rich films with no In.", "r²SCAN": -0.52, "LAK": -0.55, "HSE06": -0.59}, {"member": "cell 5, site 138, from a later search, In 10 (4 O)", "note": "Its form is shallow in r²SCAN, and may ionise in a larger cell. Its form lies over another that a wider search found at its site. Its form is of a sort that in HSE06 is almost never as stable as charge +1, except in Ga-rich films with no In.", "r²SCAN": -0.56, "LAK": -0.59, "HSE06": -0.63}, {"member": "cell 5, site 72, In 3 (3 O)", "note": "Its form is shallow in r²SCAN, and may ionise in a larger cell. Its form is of a sort that in HSE06 is almost never as stable as charge +1, except in Ga-rich films with no In.", "r²SCAN": -0.33, "LAK": -0.36, "HSE06": -0.36}, {"member": "cell 6, site 74, In 12 (3 O)", "note": "Its form is shallow in r²SCAN, and may ionise in a larger cell. Its form is of a sort that in HSE06 is almost never as stable as charge +1, except in Ga-rich films with no In.", "r²SCAN": -0.41, "LAK": -0.44, "HSE06": -0.44}, {"member": "cell 7, site 131, In 13 (4 O)", "note": "Its form is shallow in r²SCAN, and may ionise in a larger cell. Its form is of a sort that in HSE06 is almost never as stable as charge +1, except in Ga-rich films with no In.", "r²SCAN": -0.86, "LAK": -0.91, "HSE06": -0.99}]}, {"quantity": "the In 3d shift of the nearest metal to an H on metal at charge −1 (with two electrons trapped on metals), with the hole, in eV", "methods_and_checks": ["Plane-wave PAW DFT in VASP 6.6.1, with the potentials In_d, Ga_d_GW, Zn, O and H, at 450 eV, in a periodic amorphous cell of about 72 metal atoms, made self-consistent at the one k-point (¼, ¼, ¼). Each run begins with a rough one in PBEsol, which in a charged cell gives a BRMIX warning, as it starts from neutral atoms. Every run is a single point at a structure that r²SCAN relaxed in our DFT code, in a cell that a learned potential had quenched. A defect's structure is a minimum from a search about one site. It needn't be the lowest there, nor its charge the stable one. The cell has one defect for about 100 O, and a uniform background cancels any charge. Its O are matched to the perfect film's by the least movement, which also names any vacant site, and a distance from the defect is from the nearest of that site and its H. r²SCAN and LAK are meta-GGAs, and HSE06 is a screened hybrid. A shift is a core electron's binding energy, as XPS sees it, less its element's mean in the perfect cell. An initial-state shift has no hole, and is that of the depth of r²SCAN's 1s level, for the metals too. A shift with the hole comes from the cost in total energy of taking an electron from one atom's O 1s, In 3d, Ga 2p or Zn 2p shell and out of the cell, while the valence electrons relax, without spin, and the atoms and the other core electrons are held. That cost less the 1s level's depth is set against its mean over eight O, or two atoms of that metal, drawn at random from the perfect cell, and the difference is added to the initial-state shift. A defect's cell is aligned with the perfect one on the levels of the half of the atoms that lie furthest from the defect. The atoms described are any hydroxyl's O, the nearest metal to any H on metal and, where electrons are trapped, the nearby metal or pair of metals whose spheres gain most s electrons in r²SCAN. Beside an H, those must also match the metals that hold the electrons in our DFT code. If that leaves no O or no metal, the most changed one is added, which is that within 4 Å whose 1s level the defect moves most, up or down. In, Ga and Zn count as bonded to O within 2.65, 2.35 and 2.5 Å, and to H within 2.45, 2.2 and 2.25, and H to O within 1.3. An initial-state shift can have the wrong sign beside a defect: in our first 450 or so defects, r²SCAN's hole added 0.4 to 1.0 eV at a hydroxyl, and took 0.3 to 1.0 eV from a metal with trapped electrons, 0.2 ± 0.1 from a hydride's metal and 0.1 ± 0.2 from an O beside a vacancy. Beside a charged defect that was alone, with no free carriers, the shifts would be roughly 0.2 eV higher for each positive charge and lower for each negative one, which can be 100% of them, and that isn't added. The few drawn atoms leave the zero of the shifts with a hole unsure by about 0.04 eV, or 8% of a shift of 0.5 eV. In five defects' cells, a cutoff of 600 eV or four k-points moved r²SCAN's shifts by at most 0.01 eV, or 2% of their mean size. Between gases, such shifts were within about 5% of those of PySCF with all electrons, though each metal had only two or three gases. No larger cell was tried, and no second code has repeated a film. Against hydroxyls' measured O 1s shifts in eight crystalline hydroxides and oxyhydroxides, r²SCAN's were 14% (0.16 eV) off on average, mostly too small, which passes our bar of 25%. LAK's and HSE06's were 12% off. In amorphous InGaZnO₄, ZnGa₂O₄ and ZnAl₂O₄, seven separations of O 1s from a metal's line, less the same in that metal's own oxide, were 92% (0.23 eV) off in r²SCAN, which misses that bar, though the sources themselves scatter by 0.1 to 0.3 eV. The shifts of metal–metal bonds in GaSe and InSe had the right sign and were 33% too small, but are too few for a test. No shift at a vacancy or a hydride was checked."], "members": [{"member": "cell 1, site 129, In 6 (5 O and 1 H)", "note": "Its form is shallow in r²SCAN, and may ionise in a larger cell. Its form lies over another that a wider search found at its site. Its form is of a sort that in HSE06 is almost never as stable as charge +1, except in Ga-rich films with no In.", "r²SCAN": -0.19, "LAK": -0.24, "HSE06": -0.24}, {"member": "cell 5, site 138, In 1 (3 O and 1 H)", "note": "Its form is shallow in r²SCAN, and may ionise in a larger cell. Its form leaves a lasting rearrangement of the film. Its form lies over another that a wider search found at its site. Its form is of a sort that in HSE06 is almost never as stable as charge +1, except in Ga-rich films with no In.", "r²SCAN": -0.36, "LAK": -0.37, "HSE06": -0.43}], "agreement": {"margin": 0.05, "all methods": {"on_each_member's_sign": {"agree": 2, "disagree": 0}, "on_each_pair's_order": {"agree": 1, "disagree": 0}}, "LAK against r²SCAN": {"on_each_member's_sign": {"agree": 2, "disagree": 0}, "on_each_pair's_order": {"agree": 1, "disagree": 0}, "mean_difference": -0.03, "mean_absolute_difference_as_percent_of_the_mean_size": 10.9, "mean_absolute_difference_in_changes_between_members_as_percent_of_their_mean_size": 23.5}, "HSE06 against r²SCAN": {"on_each_member's_sign": {"agree": 2, "disagree": 0}, "on_each_pair's_order": {"agree": 1, "disagree": 0}, "mean_difference": -0.06, "mean_absolute_difference_as_percent_of_the_mean_size": 21.8, "mean_absolute_difference_in_changes_between_members_as_percent_of_their_mean_size": 11.8}}}, {"quantity": "the O 1s shift of the most changed O within 4 Å at charge +1, with the hole, in eV", "methods_and_checks": ["Plane-wave PAW DFT in VASP 6.6.1, with the potentials In_d, Ga_d_GW, Zn, O and H, at 450 eV, in a periodic amorphous cell of about 72 metal atoms, made self-consistent at the one k-point (¼, ¼, ¼). Each run begins with a rough one in PBEsol, which in a charged cell gives a BRMIX warning, as it starts from neutral atoms. Every run is a single point at a structure that r²SCAN relaxed in our DFT code, in a cell that a learned potential had quenched. A defect's structure is a minimum from a search about one site. It needn't be the lowest there, nor its charge the stable one. The cell has one defect for about 100 O, and a uniform background cancels any charge. Its O are matched to the perfect film's by the least movement, which also names any vacant site, and a distance from the defect is from the nearest of that site and its H. r²SCAN and LAK are meta-GGAs, and HSE06 is a screened hybrid. A shift is a core electron's binding energy, as XPS sees it, less its element's mean in the perfect cell. An initial-state shift has no hole, and is that of the depth of r²SCAN's 1s level, for the metals too. A shift with the hole comes from the cost in total energy of taking an electron from one atom's O 1s, In 3d, Ga 2p or Zn 2p shell and out of the cell, while the valence electrons relax, without spin, and the atoms and the other core electrons are held. That cost less the 1s level's depth is set against its mean over eight O, or two atoms of that metal, drawn at random from the perfect cell, and the difference is added to the initial-state shift. A defect's cell is aligned with the perfect one on the levels of the half of the atoms that lie furthest from the defect. The atoms described are any hydroxyl's O, the nearest metal to any H on metal and, where electrons are trapped, the nearby metal or pair of metals whose spheres gain most s electrons in r²SCAN. Beside an H, those must also match the metals that hold the electrons in our DFT code. If that leaves no O or no metal, the most changed one is added, which is that within 4 Å whose 1s level the defect moves most, up or down. In, Ga and Zn count as bonded to O within 2.65, 2.35 and 2.5 Å, and to H within 2.45, 2.2 and 2.25, and H to O within 1.3. An initial-state shift can have the wrong sign beside a defect: in our first 450 or so defects, r²SCAN's hole added 0.4 to 1.0 eV at a hydroxyl, and took 0.3 to 1.0 eV from a metal with trapped electrons, 0.2 ± 0.1 from a hydride's metal and 0.1 ± 0.2 from an O beside a vacancy. Beside a charged defect that was alone, with no free carriers, the shifts would be roughly 0.2 eV higher for each positive charge and lower for each negative one, which can be 100% of them, and that isn't added. The few drawn atoms leave the zero of the shifts with a hole unsure by about 0.04 eV, or 8% of a shift of 0.5 eV. In five defects' cells, a cutoff of 600 eV or four k-points moved r²SCAN's shifts by at most 0.01 eV, or 2% of their mean size. Between gases, such shifts were within about 5% of those of PySCF with all electrons, though each metal had only two or three gases. No larger cell was tried, and no second code has repeated a film. Against hydroxyls' measured O 1s shifts in eight crystalline hydroxides and oxyhydroxides, r²SCAN's were 14% (0.16 eV) off on average, mostly too small, which passes our bar of 25%. LAK's and HSE06's were 12% off. In amorphous InGaZnO₄, ZnGa₂O₄ and ZnAl₂O₄, seven separations of O 1s from a metal's line, less the same in that metal's own oxide, were 92% (0.23 eV) off in r²SCAN, which misses that bar, though the sources themselves scatter by 0.1 to 0.3 eV. The shifts of metal–metal bonds in GaSe and InSe had the right sign and were 33% too small, but are too few for a test. No shift at a vacancy or a hydride was checked."], "members": [{"member": "cell 1, site 129, O 136 (InZn3)", "r²SCAN": 0.51, "LAK": 0.52, "HSE06": 0.53}, {"member": "cell 1, site 89, O 139 (InZn3)", "r²SCAN": 0.31, "LAK": 0.35, "HSE06": 0.36}, {"member": "cell 1, site 94, O 123 (Zn4)", "note": "Its form leaves a lasting rearrangement of the film.", "r²SCAN": 0.38, "LAK": 0.37, "HSE06": 0.37}, {"member": "cell 2, site 113, O 151 (In2Zn3)", "r²SCAN": 0.54, "LAK": 0.56, "HSE06": 0.59}, {"member": "cell 2, site 130, O 80 (InZn3)", "note": "Its form leaves a lasting rearrangement of the film.", "r²SCAN": 0.14, "LAK": 0.14}, {"member": "cell 2, site 141, O 136 (InZn3)", "r²SCAN": 0.12, "LAK": 0.13, "HSE06": 0.14}, {"member": "cell 3, site 128, O 135 (InZn3)", "note": "Its form relaxes to another structure in HSE06.", "r²SCAN": 0.56, "LAK": 0.58, "HSE06": 0.59}, {"HSE06": -0.5}, {"member": "cell 3, site 77, O 78 (In2Zn2)", "HSE06": -0.19}, {"member": "cell 4, site 100, O 96 (InZn3)", "r²SCAN": -0.42, "LAK": -0.44, "HSE06": -0.42}, {"note": "Its form lies over another that a wider search found at its site."}, {"member": "cell 4, site 144, O 82 (In2Zn2)", "note": "Its form leaves a lasting rearrangement of the film.", "r²SCAN": 0.13, "LAK": 0.15, "HSE06": 0.16}, {"member": "cell 5, site 112, O 116 (In2Zn2)", "r²SCAN": 0.52, "LAK": 0.55, "HSE06": 0.6}, {"HSE06": 0.27}, {"member": "cell 5, site 72, O 102 (Zn4)", "r²SCAN": 0.15, "LAK": 0.16, "HSE06": 0.16}, {"member": "cell 6, site 104, O 119 (Zn4)", "r²SCAN": 0.4, "LAK": 0.38, "HSE06": 0.38}, {"member": "cell 6, site 146, O 118 (InZn3)", "r²SCAN": 0.31, "LAK": 0.29, "HSE06": 0.31}, {"member": "cell 6, site 74, O 138 (InZn3)", "LAK": 0.48, "HSE06": 0.48}, {"member": "cell 7, site 129, O 95 (Zn4)", "r²SCAN": 0.31, "LAK": 0.28, "HSE06": 0.28}, {"member": "cell 7, site 131, O 111 (InZn3)", "r²SCAN": -0.26, "LAK": -0.27, "HSE06": -0.32}, {"member": "cell 7, site 83, O 86 (InZn3)", "r²SCAN": 0.51, "LAK": 0.5, "HSE06": 0.52}]}, {"quantity": "the O 1s shift of the most changed O within 4 Å at charge −1 (with two electrons trapped on metals), with the hole, in eV", "methods_and_checks": ["Plane-wave PAW DFT in VASP 6.6.1, with the potentials In_d, Ga_d_GW, Zn, O and H, at 450 eV, in a periodic amorphous cell of about 72 metal atoms, made self-consistent at the one k-point (¼, ¼, ¼). Each run begins with a rough one in PBEsol, which in a charged cell gives a BRMIX warning, as it starts from neutral atoms. Every run is a single point at a structure that r²SCAN relaxed in our DFT code, in a cell that a learned potential had quenched. A defect's structure is a minimum from a search about one site. It needn't be the lowest there, nor its charge the stable one. The cell has one defect for about 100 O, and a uniform background cancels any charge. Its O are matched to the perfect film's by the least movement, which also names any vacant site, and a distance from the defect is from the nearest of that site and its H. r²SCAN and LAK are meta-GGAs, and HSE06 is a screened hybrid. A shift is a core electron's binding energy, as XPS sees it, less its element's mean in the perfect cell. An initial-state shift has no hole, and is that of the depth of r²SCAN's 1s level, for the metals too. A shift with the hole comes from the cost in total energy of taking an electron from one atom's O 1s, In 3d, Ga 2p or Zn 2p shell and out of the cell, while the valence electrons relax, without spin, and the atoms and the other core electrons are held. That cost less the 1s level's depth is set against its mean over eight O, or two atoms of that metal, drawn at random from the perfect cell, and the difference is added to the initial-state shift. A defect's cell is aligned with the perfect one on the levels of the half of the atoms that lie furthest from the defect. The atoms described are any hydroxyl's O, the nearest metal to any H on metal and, where electrons are trapped, the nearby metal or pair of metals whose spheres gain most s electrons in r²SCAN. Beside an H, those must also match the metals that hold the electrons in our DFT code. If that leaves no O or no metal, the most changed one is added, which is that within 4 Å whose 1s level the defect moves most, up or down. In, Ga and Zn count as bonded to O within 2.65, 2.35 and 2.5 Å, and to H within 2.45, 2.2 and 2.25, and H to O within 1.3. An initial-state shift can have the wrong sign beside a defect: in our first 450 or so defects, r²SCAN's hole added 0.4 to 1.0 eV at a hydroxyl, and took 0.3 to 1.0 eV from a metal with trapped electrons, 0.2 ± 0.1 from a hydride's metal and 0.1 ± 0.2 from an O beside a vacancy. Beside a charged defect that was alone, with no free carriers, the shifts would be roughly 0.2 eV higher for each positive charge and lower for each negative one, which can be 100% of them, and that isn't added. The few drawn atoms leave the zero of the shifts with a hole unsure by about 0.04 eV, or 8% of a shift of 0.5 eV. In five defects' cells, a cutoff of 600 eV or four k-points moved r²SCAN's shifts by at most 0.01 eV, or 2% of their mean size. Between gases, such shifts were within about 5% of those of PySCF with all electrons, though each metal had only two or three gases. No larger cell was tried, and no second code has repeated a film. Against hydroxyls' measured O 1s shifts in eight crystalline hydroxides and oxyhydroxides, r²SCAN's were 14% (0.16 eV) off on average, mostly too small, which passes our bar of 25%. LAK's and HSE06's were 12% off. In amorphous InGaZnO₄, ZnGa₂O₄ and ZnAl₂O₄, seven separations of O 1s from a metal's line, less the same in that metal's own oxide, were 92% (0.23 eV) off in r²SCAN, which misses that bar, though the sources themselves scatter by 0.1 to 0.3 eV. The shifts of metal–metal bonds in GaSe and InSe had the right sign and were 33% too small, but are too few for a test. No shift at a vacancy or a hydride was checked."], "members": [{"member": "cell 1, site 129, O 95 (Zn4)", "note": "Its form is shallow in r²SCAN, and may ionise in a larger cell. Its form lies over another that a wider search found at its site. Its form is of a sort that in HSE06 is almost never as stable as charge +1, except in Ga-rich films with no In.", "r²SCAN": 0.75, "LAK": 0.74, "HSE06": 0.77}, {"member": "cell 1, site 89, O 105 (InZn3)", "note": "Its form is shallow in r²SCAN, and may ionise in a larger cell. Its form is of a sort that in HSE06 is almost never as stable as charge +1, except in Ga-rich films with no In.", "r²SCAN": 0.77, "LAK": 0.79, "HSE06": 0.81}, {"member": "cell 1, site 94, O 123 (Zn4)", "note": "Its form is shallow in r²SCAN, and may ionise in a larger cell. Its form lies over another that a wider search found at its site. Its form is of a sort that in HSE06 is almost never as stable as charge +1, except in Ga-rich films with no In.", "r²SCAN": 0.09, "LAK": 0.1, "HSE06": 0.06}, {"member": "cell 2, site 113, O 105 (In2Zn2)", "note": "Its form is shallow in r²SCAN, and may ionise in a larger cell. Its form lies over another that a wider search found at its site. Its form is of a sort that in HSE06 is almost never as stable as charge +1, except in Ga-rich films with no In.", "r²SCAN": -0.69, "LAK": -0.73, "HSE06": -0.76}, {"member": "cell 2, site 130, O 106 (InZn3)", "note": "Its form is shallow in r²SCAN, and may ionise in a larger cell. Its form lies over another that a wider search found at its site. Its form is of a sort that in HSE06 is almost never as stable as charge +1, except in Ga-rich films with no In.", "r²SCAN": -0.36, "LAK": -0.38, "HSE06": -0.41}, {"member": "cell 2, site 141, O 91 (InZn2)", "note": "Its form lies over another that a wider search found at its site. Its form is of a sort that in HSE06 is almost never as stable as charge +1, except in Ga-rich films with no In.", "r²SCAN": -0.71, "LAK": -0.74, "HSE06": -0.76}, {"note": "Its form is shallow in r²SCAN, and may ionise in a larger cell. Its form is of a sort that in HSE06 is almost never as stable as charge +1, except in Ga-rich films with no In.", "r²SCAN": -0.4, "LAK": -0.42}, {"member": "cell 3, site 128, O 125 (InZn2)", "note": "Its form is shallow in r²SCAN, and may ionise in a larger cell. Its form lies over another that a wider search found at its site. Its form is of a sort that in HSE06 is almost never as stable as charge +1, except in Ga-rich films with no In.", "r²SCAN": -1.17, "LAK": -1.21, "HSE06": -1.26}, {"member": "cell 3, site 128, from a later search, O 100 (Zn3)", "note": "Its form is shallow in r²SCAN, and may ionise in a larger cell. Its form is of a sort that in HSE06 is almost never as stable as charge +1, except in Ga-rich films with no In.", "r²SCAN": -0.75, "LAK": -0.76, "HSE06": -0.84}, {"note": "Its form is shallow in r²SCAN, and may ionise in a larger cell. Its form lies over another that a wider search found at its site. Its form is of a sort that in HSE06 is almost never as stable as charge +1, except in Ga-rich films with no In.", "r²SCAN": -0.9, "LAK": -0.98, "HSE06": -0.98}, {"note": "Its form is shallow in r²SCAN, and may ionise in a larger cell. Its form is of a sort that in HSE06 is almost never as stable as charge +1, except in Ga-rich films with no In. Its form relaxes to another structure in HSE06.", "LAK": -0.52, "HSE06": -0.5}, {"member": "cell 3, site 77, O 141 (InZn3)", "note": "Its form is shallow in r²SCAN, and may ionise in a larger cell. Its form lies over another that a wider search found at its site. Its form is of a sort that in HSE06 is almost never as stable as charge +1, except in Ga-rich films with no In.", "r²SCAN": -0.32, "LAK": -0.33, "HSE06": -0.32}, {"member": "cell 3, site 77, from a later search, O 89 (In2Zn2)", "note": "Its form is shallow in r²SCAN, and may ionise in a larger cell. Its form lies over another that a wider search found at its site. Its form is of a sort that in HSE06 is almost never as stable as charge +1, except in Ga-rich films with no In.", "r²SCAN": -0.06, "LAK": -0.06, "HSE06": -0.03}, {"member": "cell 4, site 100, O 131 (In2Zn)", "note": "Its form is shallow in r²SCAN, and may ionise in a larger cell. Its form leaves a lasting rearrangement of the film. Its form lies over another that a wider search found at its site. Its form is of a sort that in HSE06 is almost never as stable as charge +1, except in Ga-rich films with no In.", "r²SCAN": -0.66, "LAK": -0.67, "HSE06": -0.75}, {"member": "cell 4, site 100, from a later search, O 76 (In3)", "note": "Its form is shallow in r²SCAN, and may ionise in a larger cell. Its form lies over another that a wider search found at its site. Its form is of a sort that in HSE06 is almost never as stable as charge +1, except in Ga-rich films with no In.", "r²SCAN": -0.52, "LAK": -0.5, "HSE06": -0.51}, {"note": "Its form is shallow in r²SCAN, and may ionise in a larger cell. Its form lies over another that a wider search found at its site. Its form is of a sort that in HSE06 is almost never as stable as charge +1, except in Ga-rich films with no In.", "r²SCAN": -0.01, "LAK": -0.01, "HSE06": -0.02}, {"member": "cell 4, site 144, O 138 (InZn4)", "note": "Its form is shallow in r²SCAN, and may ionise in a larger cell. Its form leaves a lasting rearrangement of the film. Its form is of a sort that in HSE06 is almost never as stable as charge +1, except in Ga-rich films with no In.", "r²SCAN": -0.54, "LAK": -0.64, "HSE06": -0.61}, {"member": "cell 5, site 112, O 89 (In3Zn)", "note": "Its form is shallow in r²SCAN, and may ionise in a larger cell. Its form lies over another that a wider search found at its site. Its form is of a sort that in HSE06 is almost never as stable as charge +1, except in Ga-rich films with no In.", "r²SCAN": -0.58, "LAK": -0.59, "HSE06": -0.57}, {"member": "cell 5, site 138, O 73 (InZn2)", "note": "Its form is shallow in r²SCAN, and may ionise in a larger cell. Its form leaves a lasting rearrangement of the film. Its form lies over another that a wider search found at its site. Its form is of a sort that in HSE06 is almost never as stable as charge +1, except in Ga-rich films with no In.", "r²SCAN": -1.67, "LAK": -1.73, "HSE06": -1.73}, {"member": "cell 5, site 138, from a later search, O 73 (InZn2)", "note": "Its form is shallow in r²SCAN, and may ionise in a larger cell. Its form lies over another that a wider search found at its site. Its form is of a sort that in HSE06 is almost never as stable as charge +1, except in Ga-rich films with no In.", "r²SCAN": -1.4, "LAK": -1.44, "HSE06": -1.48}, {"member": "cell 5, site 72, O 126 (Zn3)", "note": "Its form is shallow in r²SCAN, and may ionise in a larger cell. Its form is of a sort that in HSE06 is almost never as stable as charge +1, except in Ga-rich films with no In.", "r²SCAN": -1.33, "LAK": -1.38, "HSE06": -1.4}, {"member": "cell 6, site 104, O 102 (Zn4)", "note": "Its form is shallow in r²SCAN, and may ionise in a larger cell. Its form lies over another that a wider search found at its site. Its form is of a sort that in HSE06 is almost never as stable as charge +1, except in Ga-rich films with no In.", "r²SCAN": -0.62, "LAK": -0.67, "HSE06": -0.69}, {"member": "cell 6, site 146, O 77 (Zn3)", "note": "Its form is shallow in r²SCAN, and may ionise in a larger cell. Its form is of a sort that in HSE06 is almost never as stable as charge +1, except in Ga-rich films with no In.", "r²SCAN": -0.11, "LAK": -0.13, "HSE06": -0.16}, {"member": "cell 6, site 74, O 92 (In3)", "note": "Its form is shallow in r²SCAN, and may ionise in a larger cell. Its form is of a sort that in HSE06 is almost never as stable as charge +1, except in Ga-rich films with no In.", "r²SCAN": -0.28, "LAK": -0.27, "HSE06": -0.28}, {"member": "cell 7, site 129, O 79 (InZn2)", "note": "Its form is shallow in r²SCAN, and may ionise in a larger cell. Its form is of a sort that in HSE06 is almost never as stable as charge +1, except in Ga-rich films with no In.", "r²SCAN": -0.7, "LAK": -0.73, "HSE06": -0.74}, {"member": "cell 7, site 131, O 106 (Zn4)", "note": "Its form is shallow in r²SCAN, and may ionise in a larger cell. Its form is of a sort that in HSE06 is almost never as stable as charge +1, except in Ga-rich films with no In.", "r²SCAN": -0.43, "HSE06": -0.52}, {"member": "cell 7, site 83, O 101 (InZn2)", "note": "Its form is shallow in r²SCAN, and may ionise in a larger cell. Its form is of a sort that in HSE06 is almost never as stable as charge +1, except in Ga-rich films with no In.", "r²SCAN": -0.86, "LAK": -0.86, "HSE06": -0.93}]}, {"quantity": "the Zn 2p shift of the nearest metal to an H on metal at charge +1, with the hole, in eV", "methods_and_checks": ["Plane-wave PAW DFT in VASP 6.6.1, with the potentials In_d, Ga_d_GW, Zn, O and H, at 450 eV, in a periodic amorphous cell of about 72 metal atoms, made self-consistent at the one k-point (¼, ¼, ¼). Each run begins with a rough one in PBEsol, which in a charged cell gives a BRMIX warning, as it starts from neutral atoms. Every run is a single point at a structure that r²SCAN relaxed in our DFT code, in a cell that a learned potential had quenched. A defect's structure is a minimum from a search about one site. It needn't be the lowest there, nor its charge the stable one. The cell has one defect for about 100 O, and a uniform background cancels any charge. Its O are matched to the perfect film's by the least movement, which also names any vacant site, and a distance from the defect is from the nearest of that site and its H. r²SCAN and LAK are meta-GGAs, and HSE06 is a screened hybrid. A shift is a core electron's binding energy, as XPS sees it, less its element's mean in the perfect cell. An initial-state shift has no hole, and is that of the depth of r²SCAN's 1s level, for the metals too. A shift with the hole comes from the cost in total energy of taking an electron from one atom's O 1s, In 3d, Ga 2p or Zn 2p shell and out of the cell, while the valence electrons relax, without spin, and the atoms and the other core electrons are held. That cost less the 1s level's depth is set against its mean over eight O, or two atoms of that metal, drawn at random from the perfect cell, and the difference is added to the initial-state shift. A defect's cell is aligned with the perfect one on the levels of the half of the atoms that lie furthest from the defect. The atoms described are any hydroxyl's O, the nearest metal to any H on metal and, where electrons are trapped, the nearby metal or pair of metals whose spheres gain most s electrons in r²SCAN. Beside an H, those must also match the metals that hold the electrons in our DFT code. If that leaves no O or no metal, the most changed one is added, which is that within 4 Å whose 1s level the defect moves most, up or down. In, Ga and Zn count as bonded to O within 2.65, 2.35 and 2.5 Å, and to H within 2.45, 2.2 and 2.25, and H to O within 1.3. An initial-state shift can have the wrong sign beside a defect: in our first 450 or so defects, r²SCAN's hole added 0.4 to 1.0 eV at a hydroxyl, and took 0.3 to 1.0 eV from a metal with trapped electrons, 0.2 ± 0.1 from a hydride's metal and 0.1 ± 0.2 from an O beside a vacancy. Beside a charged defect that was alone, with no free carriers, the shifts would be roughly 0.2 eV higher for each positive charge and lower for each negative one, which can be 100% of them, and that isn't added. The few drawn atoms leave the zero of the shifts with a hole unsure by about 0.04 eV, or 8% of a shift of 0.5 eV. In five defects' cells, a cutoff of 600 eV or four k-points moved r²SCAN's shifts by at most 0.01 eV, or 2% of their mean size. Between gases, such shifts were within about 5% of those of PySCF with all electrons, though each metal had only two or three gases. No larger cell was tried, and no second code has repeated a film. Against hydroxyls' measured O 1s shifts in eight crystalline hydroxides and oxyhydroxides, r²SCAN's were 14% (0.16 eV) off on average, mostly too small, which passes our bar of 25%. LAK's and HSE06's were 12% off. In amorphous InGaZnO₄, ZnGa₂O₄ and ZnAl₂O₄, seven separations of O 1s from a metal's line, less the same in that metal's own oxide, were 92% (0.23 eV) off in r²SCAN, which misses that bar, though the sources themselves scatter by 0.1 to 0.3 eV. The shifts of metal–metal bonds in GaSe and InSe had the right sign and were 33% too small, but are too few for a test. No shift at a vacancy or a hydride was checked."], "members": [{"member": "cell 1, site 129, Zn 24 (3 O and 1 H)", "r²SCAN": 0.2, "HSE06": 0.2}, {"member": "cell 1, site 89, Zn 67 (3 O and 1 H)", "r²SCAN": 0.24, "LAK": 0.16, "HSE06": 0.25}, {"member": "cell 1, site 94, Zn 62 (3 O and 1 H)", "note": "Its form leaves a lasting rearrangement of the film.", "r²SCAN": 0.16, "LAK": 0.11, "HSE06": 0.16}, {"member": "cell 2, site 113, Zn 47 (3 O and 1 H)", "r²SCAN": 0.29, "LAK": 0.28, "HSE06": 0.27}, {"member": "cell 2, site 130, Zn 40 (3 O and 1 H)", "note": "Its form leaves a lasting rearrangement of the film.", "r²SCAN": 0.41, "LAK": 0.42, "HSE06": 0.42}, {"member": "cell 2, site 141, Zn 56 (3 O and 1 H)", "r²SCAN": 0.6, "LAK": 0.59, "HSE06": 0.59}, {"member": "cell 3, site 128, Zn 65 (3 O and 1 H)", "note": "Its form relaxes to another structure in HSE06.", "LAK": 0.41}, {"member": "cell 3, site 77, Zn 52 (3 O and 1 H)", "r²SCAN": 0.26, "LAK": 0.2, "HSE06": 0.23}, {"member": "cell 4, site 100, Zn 49 (3 O and 1 H)", "r²SCAN": 0.41, "LAK": 0.41, "HSE06": 0.41}, {"note": "Its form lies over another that a wider search found at its site."}, {"member": "cell 4, site 144, Zn 32 (3 O and 1 H)", "note": "Its form leaves a lasting rearrangement of the film.", "r²SCAN": 0.09, "LAK": 0.02, "HSE06": 0.08}, {"member": "cell 5, site 112, Zn 24 (3 O and 1 H)", "r²SCAN": 0.6, "LAK": 0.59, "HSE06": 0.61}, {"member": "cell 5, site 72, Zn 37 (4 O and 1 H)", "r²SCAN": 0.26, "LAK": 0.27, "HSE06": 0.3}, {"member": "cell 6, site 104, Zn 44 (3 O and 1 H)", "HSE06": 0.53}, {"member": "cell 6, site 146, Zn 23 (3 O and 1 H)", "r²SCAN": 0.5, "HSE06": 0.52}, {"member": "cell 6, site 74, Zn 45 (3 O and 1 H)", "r²SCAN": 0.56, "LAK": 0.53, "HSE06": 0.61}, {"member": "cell 7, site 129, Zn 57 (4 O and 1 H)", "r²SCAN": 0.16, "LAK": 0.12, "HSE06": 0.13}, {"member": "cell 7, site 131, Zn 53 (3 O and 1 H)", "r²SCAN": 0.22, "LAK": 0.16, "HSE06": 0.22}, {"member": "cell 7, site 83, Zn 33 (3 O and 1 H)", "r²SCAN": 0.17, "LAK": 0.07, "HSE06": 0.17}]}, {"quantity": "the Zn 2p shift of the nearest metal to an H on metal at charge −1 (with two electrons trapped on metals), with the hole, in eV", "methods_and_checks": ["Plane-wave PAW DFT in VASP 6.6.1, with the potentials In_d, Ga_d_GW, Zn, O and H, at 450 eV, in a periodic amorphous cell of about 72 metal atoms, made self-consistent at the one k-point (¼, ¼, ¼). Each run begins with a rough one in PBEsol, which in a charged cell gives a BRMIX warning, as it starts from neutral atoms. Every run is a single point at a structure that r²SCAN relaxed in our DFT code, in a cell that a learned potential had quenched. A defect's structure is a minimum from a search about one site. It needn't be the lowest there, nor its charge the stable one. The cell has one defect for about 100 O, and a uniform background cancels any charge. Its O are matched to the perfect film's by the least movement, which also names any vacant site, and a distance from the defect is from the nearest of that site and its H. r²SCAN and LAK are meta-GGAs, and HSE06 is a screened hybrid. A shift is a core electron's binding energy, as XPS sees it, less its element's mean in the perfect cell. An initial-state shift has no hole, and is that of the depth of r²SCAN's 1s level, for the metals too. A shift with the hole comes from the cost in total energy of taking an electron from one atom's O 1s, In 3d, Ga 2p or Zn 2p shell and out of the cell, while the valence electrons relax, without spin, and the atoms and the other core electrons are held. That cost less the 1s level's depth is set against its mean over eight O, or two atoms of that metal, drawn at random from the perfect cell, and the difference is added to the initial-state shift. A defect's cell is aligned with the perfect one on the levels of the half of the atoms that lie furthest from the defect. The atoms described are any hydroxyl's O, the nearest metal to any H on metal and, where electrons are trapped, the nearby metal or pair of metals whose spheres gain most s electrons in r²SCAN. Beside an H, those must also match the metals that hold the electrons in our DFT code. If that leaves no O or no metal, the most changed one is added, which is that within 4 Å whose 1s level the defect moves most, up or down. In, Ga and Zn count as bonded to O within 2.65, 2.35 and 2.5 Å, and to H within 2.45, 2.2 and 2.25, and H to O within 1.3. An initial-state shift can have the wrong sign beside a defect: in our first 450 or so defects, r²SCAN's hole added 0.4 to 1.0 eV at a hydroxyl, and took 0.3 to 1.0 eV from a metal with trapped electrons, 0.2 ± 0.1 from a hydride's metal and 0.1 ± 0.2 from an O beside a vacancy. Beside a charged defect that was alone, with no free carriers, the shifts would be roughly 0.2 eV higher for each positive charge and lower for each negative one, which can be 100% of them, and that isn't added. The few drawn atoms leave the zero of the shifts with a hole unsure by about 0.04 eV, or 8% of a shift of 0.5 eV. In five defects' cells, a cutoff of 600 eV or four k-points moved r²SCAN's shifts by at most 0.01 eV, or 2% of their mean size. Between gases, such shifts were within about 5% of those of PySCF with all electrons, though each metal had only two or three gases. No larger cell was tried, and no second code has repeated a film. Against hydroxyls' measured O 1s shifts in eight crystalline hydroxides and oxyhydroxides, r²SCAN's were 14% (0.16 eV) off on average, mostly too small, which passes our bar of 25%. LAK's and HSE06's were 12% off. In amorphous InGaZnO₄, ZnGa₂O₄ and ZnAl₂O₄, seven separations of O 1s from a metal's line, less the same in that metal's own oxide, were 92% (0.23 eV) off in r²SCAN, which misses that bar, though the sources themselves scatter by 0.1 to 0.3 eV. The shifts of metal–metal bonds in GaSe and InSe had the right sign and were 33% too small, but are too few for a test. No shift at a vacancy or a hydride was checked."], "members": [{"member": "cell 1, site 89, Zn 52 (3 O and 1 H)", "note": "Its form is shallow in r²SCAN, and may ionise in a larger cell. Its form is of a sort that in HSE06 is almost never as stable as charge +1, except in Ga-rich films with no In.", "r²SCAN": -0.01, "LAK": -0.1, "HSE06": -0.03}, {"member": "cell 1, site 94, Zn 62 (3 O and 1 H)", "note": "Its form is shallow in r²SCAN, and may ionise in a larger cell. Its form lies over another that a wider search found at its site. Its form is of a sort that in HSE06 is almost never as stable as charge +1, except in Ga-rich films with no In.", "r²SCAN": -0.06, "LAK": -0.12, "HSE06": -0.09}, {"member": "cell 2, site 113, Zn 47 (3 O and 1 H)", "note": "Its form is shallow in r²SCAN, and may ionise in a larger cell. Its form lies over another that a wider search found at its site. Its form is of a sort that in HSE06 is almost never as stable as charge +1, except in Ga-rich films with no In.", "r²SCAN": 0.36, "LAK": 0.34, "HSE06": 0.32}, {"member": "cell 2, site 130, Zn 19 (3 O and 1 H)", "note": "Its form is shallow in r²SCAN, and may ionise in a larger cell. Its form lies over another that a wider search found at its site. Its form is of a sort that in HSE06 is almost never as stable as charge +1, except in Ga-rich films with no In.", "r²SCAN": 0.17, "LAK": 0.16, "HSE06": 0.14}, {"member": "cell 2, site 141, Zn 18 (3 O and 1 H)", "note": "Its form lies over another that a wider search found at its site. Its form is of a sort that in HSE06 is almost never as stable as charge +1, except in Ga-rich films with no In.", "r²SCAN": -0.11, "LAK": -0.12, "HSE06": -0.16}, {"member": "cell 2, site 141, from a later search, Zn 18 (3 O and 1 H)", "note": "Its form is shallow in r²SCAN, and may ionise in a larger cell. Its form is of a sort that in HSE06 is almost never as stable as charge +1, except in Ga-rich films with no In.", "r²SCAN": 0.05, "LAK": 0.0, "HSE06": -0.01}, {"member": "cell 3, site 128, Zn 64 (3 O and 1 H)", "note": "Its form is shallow in r²SCAN, and may ionise in a larger cell. Its form lies over another that a wider search found at its site. Its form is of a sort that in HSE06 is almost never as stable as charge +1, except in Ga-rich films with no In.", "r²SCAN": -0.07, "LAK": -0.12, "HSE06": -0.09}, {"member": "cell 3, site 128, from a later search, Zn 64 (3 O and 1 H)", "note": "Its form is shallow in r²SCAN, and may ionise in a larger cell. Its form is of a sort that in HSE06 is almost never as stable as charge +1, except in Ga-rich films with no In.", "r²SCAN": 0.09, "LAK": 0.03, "HSE06": 0.07}, {"note": "Its form is shallow in r²SCAN, and may ionise in a larger cell. Its form lies over another that a wider search found at its site. Its form is of a sort that in HSE06 is almost never as stable as charge +1, except in Ga-rich films with no In.", "r²SCAN": 0.62, "LAK": 0.58, "HSE06": 0.62}, {"note": "Its form is shallow in r²SCAN, and may ionise in a larger cell. Its form is of a sort that in HSE06 is almost never as stable as charge +1, except in Ga-rich films with no In. Its form relaxes to another structure in HSE06.", "LAK": 0.14, "HSE06": 0.17}, {"member": "cell 3, site 77, Zn 52 (3 O and 1 H)", "note": "Its form is shallow in r²SCAN, and may ionise in a larger cell. Its form lies over another that a wider search found at its site. Its form is of a sort that in HSE06 is almost never as stable as charge +1, except in Ga-rich films with no In.", "r²SCAN": 0.29, "LAK": 0.22, "HSE06": 0.25}, {"member": "cell 3, site 77, from a later search, Zn 46 (4 O and 1 H)", "note": "Its form is shallow in r²SCAN, and may ionise in a larger cell. Its form lies over another that a wider search found at its site. Its form is of a sort that in HSE06 is almost never as stable as charge +1, except in Ga-rich films with no In.", "r²SCAN": -0.2, "LAK": -0.23, "HSE06": -0.24}, {"member": "cell 4, site 100, Zn 63 (3 O and 1 H)", "note": "Its form is shallow in r²SCAN, and may ionise in a larger cell. Its form leaves a lasting rearrangement of the film. Its form lies over another that a wider search found at its site. Its form is of a sort that in HSE06 is almost never as stable as charge +1, except in Ga-rich films with no In.", "r²SCAN": 0.09, "LAK": 0.05, "HSE06": 0.07}, {"member": "cell 4, site 100, from a later search, Zn 63 (3 O and 1 H)", "note": "Its form is shallow in r²SCAN, and may ionise in a larger cell. Its form lies over another that a wider search found at its site. Its form is of a sort that in HSE06 is almost never as stable as charge +1, except in Ga-rich films with no In.", "r²SCAN": 0.1, "LAK": 0.08, "HSE06": 0.1}, {"note": "Its form is shallow in r²SCAN, and may ionise in a larger cell. Its form lies over another that a wider search found at its site. Its form is of a sort that in HSE06 is almost never as stable as charge +1, except in Ga-rich films with no In.", "LAK": -0.26, "HSE06": -0.26}, {"member": "cell 4, site 144, Zn 32 (4 O and 1 H)", "note": "Its form is shallow in r²SCAN, and may ionise in a larger cell. Its form leaves a lasting rearrangement of the film. Its form is of a sort that in HSE06 is almost never as stable as charge +1, except in Ga-rich films with no In.", "r²SCAN": -0.25, "LAK": -0.3, "HSE06": -0.3}, {"member": "cell 5, site 138, from a later search, Zn 55 (3 O and 1 H)", "note": "Its form is shallow in r²SCAN, and may ionise in a larger cell. Its form lies over another that a wider search found at its site. Its form is of a sort that in HSE06 is almost never as stable as charge +1, except in Ga-rich films with no In.", "r²SCAN": -0.03, "LAK": -0.06, "HSE06": -0.05}, {"member": "cell 5, site 72, Zn 37 (3 O and 1 H)", "note": "Its form is shallow in r²SCAN, and may ionise in a larger cell. Its form is of a sort that in HSE06 is almost never as stable as charge +1, except in Ga-rich films with no In.", "r²SCAN": 0.25, "LAK": 0.22, "HSE06": 0.26}, {"member": "cell 6, site 104, Zn 62 (3 O and 1 H)", "note": "Its form is shallow in r²SCAN, and may ionise in a larger cell. Its form lies over another that a wider search found at its site. Its form is of a sort that in HSE06 is almost never as stable as charge +1, except in Ga-rich films with no In.", "r²SCAN": 0.19}, {"member": "cell 6, site 146, Zn 66 (3 O and 1 H)", "note": "Its form is shallow in r²SCAN, and may ionise in a larger cell. Its form is of a sort that in HSE06 is almost never as stable as charge +1, except in Ga-rich films with no In.", "r²SCAN": 0.11, "LAK": 0.1, "HSE06": 0.1}, {"member": "cell 6, site 74, Zn 68 (3 O and 1 H)", "note": "Its form is shallow in r²SCAN, and may ionise in a larger cell. Its form is of a sort that in HSE06 is almost never as stable as charge +1, except in Ga-rich films with no In.", "r²SCAN": 0.04, "LAK": 0.02, "HSE06": 0.03}, {"member": "cell 7, site 131, Zn 65 (3 O and 1 H)", "note": "Its form is shallow in r²SCAN, and may ionise in a larger cell. Its form is of a sort that in HSE06 is almost never as stable as charge +1, except in Ga-rich films with no In.", "r²SCAN": -0.29, "LAK": -0.4, "HSE06": -0.38}, {"member": "cell 7, site 83, Zn 21 (3 O and 1 H)", "note": "Its form is shallow in r²SCAN, and may ionise in a larger cell. Its form is of a sort that in HSE06 is almost never as stable as charge +1, except in Ga-rich films with no In.", "r²SCAN": 0.35, "LAK": 0.31, "HSE06": 0.32}]}, {"quantity": "the Zn 2p shift of a metal with a share of the trapped electrons at charge −1 (with two electrons trapped on metals), with the hole, in eV", "methods_and_checks": ["Plane-wave PAW DFT in VASP 6.6.1, with the potentials In_d, Ga_d_GW, Zn, O and H, at 450 eV, in a periodic amorphous cell of about 72 metal atoms, made self-consistent at the one k-point (¼, ¼, ¼). Each run begins with a rough one in PBEsol, which in a charged cell gives a BRMIX warning, as it starts from neutral atoms. Every run is a single point at a structure that r²SCAN relaxed in our DFT code, in a cell that a learned potential had quenched. A defect's structure is a minimum from a search about one site. It needn't be the lowest there, nor its charge the stable one. The cell has one defect for about 100 O, and a uniform background cancels any charge. Its O are matched to the perfect film's by the least movement, which also names any vacant site, and a distance from the defect is from the nearest of that site and its H. r²SCAN and LAK are meta-GGAs, and HSE06 is a screened hybrid. A shift is a core electron's binding energy, as XPS sees it, less its element's mean in the perfect cell. An initial-state shift has no hole, and is that of the depth of r²SCAN's 1s level, for the metals too. A shift with the hole comes from the cost in total energy of taking an electron from one atom's O 1s, In 3d, Ga 2p or Zn 2p shell and out of the cell, while the valence electrons relax, without spin, and the atoms and the other core electrons are held. That cost less the 1s level's depth is set against its mean over eight O, or two atoms of that metal, drawn at random from the perfect cell, and the difference is added to the initial-state shift. A defect's cell is aligned with the perfect one on the levels of the half of the atoms that lie furthest from the defect. The atoms described are any hydroxyl's O, the nearest metal to any H on metal and, where electrons are trapped, the nearby metal or pair of metals whose spheres gain most s electrons in r²SCAN. Beside an H, those must also match the metals that hold the electrons in our DFT code. If that leaves no O or no metal, the most changed one is added, which is that within 4 Å whose 1s level the defect moves most, up or down. In, Ga and Zn count as bonded to O within 2.65, 2.35 and 2.5 Å, and to H within 2.45, 2.2 and 2.25, and H to O within 1.3. An initial-state shift can have the wrong sign beside a defect: in our first 450 or so defects, r²SCAN's hole added 0.4 to 1.0 eV at a hydroxyl, and took 0.3 to 1.0 eV from a metal with trapped electrons, 0.2 ± 0.1 from a hydride's metal and 0.1 ± 0.2 from an O beside a vacancy. Beside a charged defect that was alone, with no free carriers, the shifts would be roughly 0.2 eV higher for each positive charge and lower for each negative one, which can be 100% of them, and that isn't added. The few drawn atoms leave the zero of the shifts with a hole unsure by about 0.04 eV, or 8% of a shift of 0.5 eV. In five defects' cells, a cutoff of 600 eV or four k-points moved r²SCAN's shifts by at most 0.01 eV, or 2% of their mean size. Between gases, such shifts were within about 5% of those of PySCF with all electrons, though each metal had only two or three gases. No larger cell was tried, and no second code has repeated a film. Against hydroxyls' measured O 1s shifts in eight crystalline hydroxides and oxyhydroxides, r²SCAN's were 14% (0.16 eV) off on average, mostly too small, which passes our bar of 25%. LAK's and HSE06's were 12% off. In amorphous InGaZnO₄, ZnGa₂O₄ and ZnAl₂O₄, seven separations of O 1s from a metal's line, less the same in that metal's own oxide, were 92% (0.23 eV) off in r²SCAN, which misses that bar, though the sources themselves scatter by 0.1 to 0.3 eV. The shifts of metal–metal bonds in GaSe and InSe had the right sign and were 33% too small, but are too few for a test. No shift at a vacancy or a hydride was checked."], "members": [{"member": "cell 1, site 89, Zn 67 (3 O)", "note": "Its form is shallow in r²SCAN, and may ionise in a larger cell. Its form is of a sort that in HSE06 is almost never as stable as charge +1, except in Ga-rich films with no In.", "r²SCAN": 0.19, "LAK": 0.12, "HSE06": 0.17}, {"member": "cell 2, site 113, Zn 22 (2 O)", "note": "Its form is shallow in r²SCAN, and may ionise in a larger cell. Its form lies over another that a wider search found at its site. Its form is of a sort that in HSE06 is almost never as stable as charge +1, except in Ga-rich films with no In.", "r²SCAN": 0.23, "LAK": 0.2, "HSE06": 0.11}, {"member": "cell 2, site 113, Zn 49 (3 O)", "note": "Its form is shallow in r²SCAN, and may ionise in a larger cell. Its form lies over another that a wider search found at its site. Its form is of a sort that in HSE06 is almost never as stable as charge +1, except in Ga-rich films with no In.", "r²SCAN": -0.31, "LAK": -0.37, "HSE06": -0.44}, {"member": "cell 2, site 141, Zn 23 (2 O)", "note": "Its form lies over another that a wider search found at its site. Its form is of a sort that in HSE06 is almost never as stable as charge +1, except in Ga-rich films with no In.", "r²SCAN": 0.51, "LAK": 0.48}, {"member": "cell 2, site 141, Zn 31 (3 O)", "note": "Its form lies over another that a wider search found at its site. Its form is of a sort that in HSE06 is almost never as stable as charge +1, except in Ga-rich films with no In.", "r²SCAN": 0.3, "LAK": 0.29, "HSE06": 0.25}, {"member": "cell 2, site 141, from a later search, Zn 56 (3 O)", "note": "Its form is shallow in r²SCAN, and may ionise in a larger cell. Its form is of a sort that in HSE06 is almost never as stable as charge +1, except in Ga-rich films with no In.", "r²SCAN": -0.2, "LAK": -0.27, "HSE06": -0.3}, {"member": "cell 3, site 128, from a later search, Zn 65 (3 O)", "note": "Its form is shallow in r²SCAN, and may ionise in a larger cell. Its form is of a sort that in HSE06 is almost never as stable as charge +1, except in Ga-rich films with no In.", "r²SCAN": 0.15, "LAK": 0.09, "HSE06": 0.12}, {"note": "Its form is shallow in r²SCAN, and may ionise in a larger cell. Its form lies over another that a wider search found at its site. Its form is of a sort that in HSE06 is almost never as stable as charge +1, except in Ga-rich films with no In.", "r²SCAN": -0.04, "LAK": -0.12, "HSE06": -0.1}, {"note": "Its form is shallow in r²SCAN, and may ionise in a larger cell. Its form lies over another that a wider search found at its site. Its form is of a sort that in HSE06 is almost never as stable as charge +1, except in Ga-rich films with no In.", "r²SCAN": 0.44, "HSE06": 0.41}, {"note": "Its form is shallow in r²SCAN, and may ionise in a larger cell. Its form is of a sort that in HSE06 is almost never as stable as charge +1, except in Ga-rich films with no In. Its form relaxes to another structure in HSE06.", "r²SCAN": 0.25, "LAK": 0.19, "HSE06": 0.19}, {"member": "cell 3, site 77, Zn 20 (2 O)", "note": "Its form is shallow in r²SCAN, and may ionise in a larger cell. Its form lies over another that a wider search found at its site. Its form is of a sort that in HSE06 is almost never as stable as charge +1, except in Ga-rich films with no In.", "r²SCAN": 0.26, "LAK": 0.19, "HSE06": 0.23}, {"member": "cell 4, site 100, from a later search, Zn 49 (3 O)", "note": "Its form is shallow in r²SCAN, and may ionise in a larger cell. Its form lies over another that a wider search found at its site. Its form is of a sort that in HSE06 is almost never as stable as charge +1, except in Ga-rich films with no In.", "r²SCAN": -0.03, "LAK": -0.12, "HSE06": -0.08}, {"note": "Its form is shallow in r²SCAN, and may ionise in a larger cell. Its form lies over another that a wider search found at its site. Its form is of a sort that in HSE06 is almost never as stable as charge +1, except in Ga-rich films with no In.", "r²SCAN": 0.23, "LAK": 0.2, "HSE06": 0.19}, {"member": "cell 4, site 144, Zn 28 (3 O)", "note": "Its form is shallow in r²SCAN, and may ionise in a larger cell. Its form leaves a lasting rearrangement of the film. Its form is of a sort that in HSE06 is almost never as stable as charge +1, except in Ga-rich films with no In.", "r²SCAN": -0.24, "LAK": -0.33, "HSE06": -0.33}, {"member": "cell 4, site 144, Zn 57 (3 O)", "note": "Its form is shallow in r²SCAN, and may ionise in a larger cell. Its form leaves a lasting rearrangement of the film. Its form is of a sort that in HSE06 is almost never as stable as charge +1, except in Ga-rich films with no In.", "r²SCAN": -0.31, "LAK": -0.37, "HSE06": -0.41}, {"member": "cell 5, site 112, Zn 24 (2 O and 1 H)", "note": "Its form is shallow in r²SCAN, and may ionise in a larger cell. Its form lies over another that a wider search found at its site. Its form is of a sort that in HSE06 is almost never as stable as charge +1, except in Ga-rich films with no In.", "LAK": 0.36, "HSE06": 0.41}, {"member": "cell 5, site 72, Zn 23 (3 O)", "note": "Its form is shallow in r²SCAN, and may ionise in a larger cell. Its form is of a sort that in HSE06 is almost never as stable as charge +1, except in Ga-rich films with no In.", "r²SCAN": 0.07, "LAK": 0.0, "HSE06": 0.06}, {"member": "cell 6, site 104, Zn 33 (2 O)", "note": "Its form is shallow in r²SCAN, and may ionise in a larger cell. Its form lies over another that a wider search found at its site. Its form is of a sort that in HSE06 is almost never as stable as charge +1, except in Ga-rich films with no In.", "r²SCAN": 0.26, "LAK": 0.24, "HSE06": 0.23}, {"member": "cell 6, site 104, Zn 64 (2 O)", "note": "Its form is shallow in r²SCAN, and may ionise in a larger cell. Its form lies over another that a wider search found at its site. Its form is of a sort that in HSE06 is almost never as stable as charge +1, except in Ga-rich films with no In.", "r²SCAN": 0.2, "LAK": 0.17, "HSE06": 0.17}, {"member": "cell 6, site 146, Zn 23 (2 O and 1 H)", "note": "Its form is shallow in r²SCAN, and may ionise in a larger cell. Its form is of a sort that in HSE06 is almost never as stable as charge +1, except in Ga-rich films with no In.", "LAK": 0.19, "HSE06": 0.19}, {"member": "cell 6, site 146, Zn 67 (3 O)", "note": "Its form is shallow in r²SCAN, and may ionise in a larger cell. Its form is of a sort that in HSE06 is almost never as stable as charge +1, except in Ga-rich films with no In.", "r²SCAN": 0.12, "LAK": 0.12, "HSE06": 0.08}, {"member": "cell 6, site 74, Zn 45 (3 O)", "note": "Its form is shallow in r²SCAN, and may ionise in a larger cell. Its form is of a sort that in HSE06 is almost never as stable as charge +1, except in Ga-rich films with no In.", "LAK": 0.16, "HSE06": 0.2}, {"member": "cell 7, site 129, Zn 36 (2 O and 1 H)", "note": "Its form is shallow in r²SCAN, and may ionise in a larger cell. Its form is of a sort that in HSE06 is almost never as stable as charge +1, except in Ga-rich films with no In.", "LAK": 0.08, "HSE06": 0.14}, {"member": "cell 7, site 129, Zn 57 (4 O)", "note": "Its form is shallow in r²SCAN, and may ionise in a larger cell. Its form is of a sort that in HSE06 is almost never as stable as charge +1, except in Ga-rich films with no In.", "r²SCAN": 0.08, "LAK": 0.0, "HSE06": 0.02}, {"member": "cell 7, site 83, Zn 55 (3 O)", "note": "Its form is shallow in r²SCAN, and may ionise in a larger cell. Its form is of a sort that in HSE06 is almost never as stable as charge +1, except in Ga-rich films with no In.", "r²SCAN": -0.01, "LAK": -0.12, "HSE06": -0.07}]}]}